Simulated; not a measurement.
{"formula": "Ag2Al2SeS3", "space_group": "C2", "property": "phonon spectrum", "method": {"name": "harmonic phonons by finite displacements in r²SCAN", "program": "The DFT code for the forces and phonopy 4.13 for the interpolation, with our own scripts for the force constants and sums", "known_error": "In our tests of r²SCAN on insulators without moments, the highest optical frequency at Γ, without any longitudinal shift, was typically 1.3% from the measured one (91 crystals) and the entropy at 298 K 1.2% (62), with nine in ten within about 6 and 4%, but one soft polar mode was 30% too low."}, "notes": ["The force constants are from frozen waves at 6 distinct wavevectors, on a superlattice that is at least 11 Å across.", "The LO–TO splitting is from Born charges and ε∞ found by perturbation theory with r²SCAN.", "The optical frequencies at Γ are without the shift of the longitudinal modes.", "The sums over the modes are given whether or not the crystal survives to each temperature, and leave out anharmonicity and thermal expansion.", "An instability between the calculated wavevectors could be missed, as could a weak one to a uniform strain.", "The Debye temperature is that of a Debye spectrum with the same mean frequency, and can lie far from the usual one, which rests on the sound waves.", "The dispersion's lines are in the reciprocal axes of the conventional cell, and run from Γ up to the wave that doubles the primitive cell. A point with * is interpolated, which is least sure for the lowest branches, and can make a real mode imaginary. At ζ = 0 the longitudinal modes have their shift for that direction.", "Wavevectors q are in the reciprocal axes of the conventional cell.", "The remaining notes are on the crystal's structure and ground state.", "r²SCAN puts Cu's and Ag's filled d levels too high, so such a compound's gap is typically 0.6 to 1.1 eV too narrow, and can close."], "values": {"has_imaginary_modes": false, "highest_frequency_cm-1": 486, "optical_frequencies_at_gamma_cm-1": [30, 40, 55, 71, 107, 107, 156, 175, 202, 212, 222, 232, 232, 272, 309, 382, 401, 417, 422, 435, 438], "highest_longitudinal_frequency_at_gamma_cm-1": 486, "frequencies_at_zone_boundary_cm-1": {"q = (1, 0, 1/2)": [30, 40, 50, 56, 62, 71, 89, 118, 142, 152, 186, 188, 191, 198, 233, 233, 281, 296, 384, 389, 430, 437, 456, 457], "q = (1, 0, 0)": [31, 37, 48, 51, 54, 57, 108, 129, 145, 146, 177, 181, 197, 207, 220, 225, 287, 295, 371, 419, 433, 440, 452, 460], "q = (1/2, 1/2, 0)": [34, 39, 46, 57, 63, 70, 99, 116, 137, 153, 164, 178, 196, 222, 228, 239, 272, 305, 378, 400, 427, 436, 454, 456], "q = (0, 0, 1/2)": [36, 37, 49, 54, 61, 71, 107, 120, 138, 138, 145, 191, 194, 226, 230, 236, 281, 305, 375, 417, 422, 437, 438, 458], "q = (1/2, 1/2, 1/2)": [36, 40, 45, 48, 53, 53, 102, 121, 137, 147, 166, 189, 200, 212, 226, 236, 289, 301, 375, 410, 434, 436, 444, 448]}, "dispersion_cm-1": {"(ζ, 0, 0)": {"ζ = 0": [0, 0, 0, 30, 39, 55, 71, 107, 107, 158, 175, 202, 212, 230, 232, 235, 272, 314, 382, 408, 417, 423, 435, 477], "ζ = 1/4*": [13, 15, 32, 35, 41, 55, 77, 107, 109, 158, 173, 201, 211, 228, 230, 233, 274, 312, 380, 408, 424, 425, 436, 475], "ζ = 1/2*": [24, 27, 44, 46, 48, 54, 96, 112, 115, 157, 167, 199, 209, 220, 227, 228, 277, 306, 376, 411, 430, 435, 436, 471], "ζ = 3/4*": [29, 35, 48, 51, 53, 54, 106, 123, 133, 154, 164, 195, 204, 208, 222, 226, 283, 299, 372, 416, 433, 438, 446, 465], "ζ = 1": [31, 37, 48, 51, 54, 57, 108, 129, 145, 146, 177, 181, 197, 207, 220, 225, 287, 295, 371, 419, 433, 440, 452, 460]}, "(0, ζ, 0)": {"ζ = 0": [0, 0, 0, 30, 40, 55, 71, 107, 111, 156, 175, 202, 217, 222, 232, 232, 272, 309, 386, 401, 420, 423, 438, 479], "ζ = 1/4*": [24, 31, 40, 41, 53, 64, 83, 110, 112, 152, 172, 188, 208, 224, 234, 237, 272, 307, 389, 390, 423, 431, 440, 474], "ζ = 1/2*": [35, 43, 44, 53, 66, 72, 103, 120, 125, 147, 173, 173, 198, 221, 231, 238, 272, 305, 376, 402, 432, 435, 446, 460], "ζ = 3/4*": [36, 41, 51, 51, 57, 64, 107, 124, 139, 153, 173, 180, 195, 210, 227, 230, 280, 299, 371, 418, 436, 438, 449, 454], "ζ = 1": [31, 37, 48, 51, 54, 57, 108, 129, 145, 146, 177, 181, 197, 207, 220, 225, 287, 295, 371, 419, 433, 440, 452, 460]}, "(0, 0, ζ)": {"ζ = 0": [0, 0, 0, 30, 39, 55, 71, 107, 108, 156, 175, 204, 212, 226, 232, 232, 272, 317, 382, 411, 417, 435, 437, 457], "ζ = 1/8*": [15, 20, 31, 37, 43, 56, 75, 106, 109, 155, 171, 203, 208, 228, 232, 232, 273, 316, 381, 413, 417, 435, 438, 457], "ζ = 1/4*": [26, 33, 39, 47, 56, 61, 92, 104, 114, 151, 163, 198, 202, 228, 232, 233, 276, 312, 378, 416, 419, 435, 439, 457], "ζ = 3/8*": [33, 37, 45, 53, 60, 69, 104, 114, 124, 145, 153, 193, 197, 227, 231, 235, 279, 308, 376, 417, 421, 436, 439, 458], "ζ = 1/2": [36, 37, 49, 54, 61, 71, 107, 120, 138, 138, 145, 191, 194, 226, 230, 236, 281, 305, 375, 417, 422, 437, 438, 458]}}, "density_of_states": {"bin_width_cm-1": 25, "percent_of_modes": [0, 14, 11, 2, 7, 6, 6, 7, 5, 9, 1, 4, 3, 0, 1, 4, 4, 12, 4, 0]}, "mean_frequency_cm-1": 215, "mean_frequency_by_element_cm-1": {"Ag": 68, "Al": 323, "Se": 154, "S": 260}, "debye_temperature_of_the_mean_frequency_K": 412, "widest_gap_cm-1": 53, "branch_groups": [{"branches": 16, "range_cm-1": [0, 241], "kinetic_energy_percent": {"Ag": 37, "S": 34, "Se": 16, "Al": 12}}, {"branches": 2, "range_cm-1": [272, 318], "kinetic_energy_percent": {"S": 63, "Al": 22, "Se": 15}}, {"branches": 6, "range_cm-1": [371, 486], "kinetic_energy_percent": {"Al": 60, "S": 38}}], "zero_point_energy_meV_per_atom": 39.9, "vibrational_free_energy_meV_per_atom": {"50 K": 39, "100 K": 34, "200 K": 14, "298 K": -15, "600 K": -146, "1000 K": -378}, "vibrational_entropy_J_per_K_mol_atoms": {"50 K": 5.7, "100 K": 12.9, "200 K": 24.5, "298 K": 32.9, "600 K": 49.2, "1000 K": 61.7}, "isochoric_heat_capacity_J_per_K_mol_atoms": {"50 K": 7.6, "100 K": 13.5, "200 K": 19.7, "298 K": 22.2, "600 K": 24.2, "1000 K": 24.7}, "isochoric_specific_heat_at_298_K_J_per_g_K": 0.399, "mean_on_site_force_constant_N_per_m": {"Ag": 44, "Al": 194, "Se": 143, "S": 153}, "rms_displacement_along_one_axis_at_298_K_Å": {"Ag": 0.17, "Al": 0.104, "Se": 0.116, "S": 0.114}, "rms_displacement_along_one_axis_at_0_K_Å": {"Ag": 0.055, "Al": 0.053, "Se": 0.045, "S": 0.053}, "rms_displacement_by_axis_at_298_K_Å": {"Ag": {"a": 0.175, "b": 0.173, "c": 0.156}, "Al": {"a": 0.103, "b": 0.104, "c": 0.104}, "Se": {"a": 0.137, "b": 0.108, "c": 0.113}, "S": {"a": 0.112, "b": 0.11, "c": 0.11}}}, "structure": {"cell": {"a": 11.923, "b": 5.751, "c": 5.847, "beta": 118.53}, "sites": [["Ag", "4c", 0.1339, 0, 0.871], ["Al", "4c", 0.127, 0.5177, 0.3822], ["Se", "2a", 0, 0.2957, 0], ["S", "2b", 0, 0.7198, 0.5], ["S", "4c", 0.2508, 0.267, 0.7026]], "relaxed_in": "r²SCAN", "starting_structure": "a calculated one from the Open Quantum Materials Database"}, "ground_state": {"method": "r²SCAN", "program": "dft", "energy_above_hull_meV_per_atom": 3, "magnetic_order": "none"}, "notes_on_the_results": {"notes": ["The zone's boundary is listed only where a wave doubles the cell. The softest mode there has 70% of its kinetic energy on Ag and 18% on Se. Ag moves furthest."]}, "run_times": {"this_property": ["r²SCAN single point, 27 runs (8 atoms, 128 k-points): 20 to 26 s each on 4 vCPUs (AMD EPYC), summing to 10 min.", "r²SCAN single point, 87 runs (16 atoms, 64 k-points): 7 to 23 s each on 16 vCPUs (AMD EPYC), summing to 19 min.", "r²SCAN DFPT permittivity and Born charges with their ground state (8 atoms, 96 k-points, further k-points of its own for the field's response): 19 s on 16 vCPUs (AMD EPYC).", "phonopy, phonon spectrum and thermal properties from given force constants (8 atoms): 3 s on 4 vCPUs (AMD EPYC).", "phonopy, phonon density of states from given force constants (8 atoms): 2 s on 4 vCPUs (AMD EPYC).", "phonopy, phonon dispersion from given force constants (8 atoms): 2 s on 4 vCPUs (AMD EPYC).", "Together these used 5.9 vCPU-hours."]}}